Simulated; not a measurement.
{"series": "Knocking Br, kicked with any ligands of its own, off bare amorphous InGaZnO₄, along the normal, after a modification (added HBr)", "what_changes": "the coverage, and with it the site", "about": "These values are gathered from the members' own records, and the series may have further members that aren't given here. A pair of members is compared in the methods that have both. The methods disagree on it if two put it in opposite orders, each by more than any stated margin, and it's otherwise too close to tell if one is within that margin. Signs are counted likewise. A percentage is null where the mean size is within the margin. Agreement between methods doesn't show that they're right.", "quantities": [{"quantity": "the least kick that takes it off, in eV", "methods_and_checks": ["Molecular dynamics in r²SCAN in VASP, on few k-points, with each threshold found to within 3%. Where surfaces are compared, each has one site, chosen for its few bonds to the host, and beside a foreign atom if any is. It needn't be the easiest site. A group's atoms all get the same velocity, and the threshold for a recoil of just one of them could be quite different. A sample was searched again in other functionals. Three thresholds in r²SCAN were checked against electron-beam damage. A threshold's largest part is the energy to free an atom, which was checked by 24 elements' cohesive energies, without zero-point or spin–orbit terms. In r²SCAN those are a mean of 0.36 eV (6%) off, and the differences between elements 0.51 eV (25%), of which 94% have the right sign. The three thresholds meet the marks that were set beforehand, and those differences miss theirs, of 20%. Neither check has a surface of this sort, so it's unchecked."], "members": [{"member": "1 in the cell, or 0.9 per nm²: Br from atom 93, with 2 bonds to Zn", "note": "Its own record lists doubts.", "r²SCAN": 4.33}, {"member": "2 in the cell, or 1.7 per nm²: Br from atom 96, with 1 bond to Ga", "r²SCAN": 4.86}, {"member": "4 in the cell, or 3.4 per nm²: Br from atom 96, with 1 bond to In", "note": "Its own record lists doubts.", "r²SCAN": 4.48}, {"member": "7 in the cell, or 6.0 per nm²: Br from atom 104, with 1 bond to Zn", "r²SCAN": 4.88}]}, {"quantity": "the frozen removal energy, in eV", "methods_and_checks": ["In VASP, on few k-points. The energy to take the kicked atoms far away with every atom frozen, theirs and the slab's, as single points on the r²SCAN structure. The slab and the free atoms are each neutral, and each the lowest that a few starting spins led to. The other methods start from r²SCAN's electronic states, and only rVV10 has long-range dispersion. Nothing relaxes, so it's more than a desorption energy. It can't be measured."], "members": [{"member": "1 in the cell, or 0.9 per nm²: Br from atom 93, with 2 bonds to Zn", "note": "Its own record lists doubts.", "r²SCAN": 4.32, "r²SCAN+rVV10": 4.43, "PBEsol": 4.14, "RPBE": 3.57, "HSE06": 4.24}, {"member": "2 in the cell, or 1.7 per nm²: Br from atom 96, with 1 bond to Ga", "r²SCAN": 3.95, "r²SCAN+rVV10": 4.08, "PBEsol": 3.97, "RPBE": 3.45, "HSE06": 3.92}, {"member": "4 in the cell, or 3.4 per nm²: Br from atom 96, with 1 bond to In", "note": "Its own record lists doubts.", "r²SCAN": 3.78, "r²SCAN+rVV10": 3.9, "PBEsol": 3.66, "RPBE": 3.18, "HSE06": 3.72}, {"member": "7 in the cell, or 6.0 per nm²: Br from atom 104, with 1 bond to Zn", "r²SCAN": 4.0, "r²SCAN+rVV10": 4.1, "PBEsol": 3.91, "RPBE": 3.42, "HSE06": 3.97}], "agreement": {"margin": 0.1, "all methods": {"on_each_member's_sign": {"agree": 4, "disagree": 0}, "on_each_pair's_order": {"agree": 5, "disagree": 0, "too_close_to_tell": 1}}, "r²SCAN+rVV10 against r²SCAN": {"on_each_member's_sign": {"agree": 4, "disagree": 0}, "on_each_pair's_order": {"agree": 5, "disagree": 0, "too_close_to_tell": 1}, "mean_difference": 0.115, "mean_absolute_difference_as_percent_of_the_mean_size": 2.9, "mean_absolute_difference_in_changes_between_members_as_percent_of_their_mean_size": 6.0}, "PBEsol against r²SCAN": {"on_each_member's_sign": {"agree": 4, "disagree": 0}, "on_each_pair's_order": {"agree": 5, "disagree": 0, "too_close_to_tell": 1}, "mean_difference": -0.0925, "mean_absolute_difference_as_percent_of_the_mean_size": 2.6, "mean_absolute_difference_in_changes_between_members_as_percent_of_their_mean_size": 37.7}, "RPBE against r²SCAN": {"on_each_member's_sign": {"agree": 4, "disagree": 0}, "on_each_pair's_order": {"agree": 5, "disagree": 0, "too_close_to_tell": 1}, "mean_difference": -0.608, "mean_absolute_difference_as_percent_of_the_mean_size": 15.1, "mean_absolute_difference_in_changes_between_members_as_percent_of_their_mean_size": 46.1}, "HSE06 against r²SCAN": {"on_each_member's_sign": {"agree": 4, "disagree": 0}, "on_each_pair's_order": {"agree": 5, "disagree": 0, "too_close_to_tell": 1}, "mean_difference": -0.05, "mean_absolute_difference_as_percent_of_the_mean_size": 1.2, "mean_absolute_difference_in_changes_between_members_as_percent_of_their_mean_size": 10.8}}}]}